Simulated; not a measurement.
{"film": "amorphous SnO₂", "defect": "an oxygen vacancy", "series": "Oxygen vacancies in amorphous SnO₂, from site to site", "method": "Plane-wave PAW DFT in our DFT code, at the one k-point (¼, ¼, ¼) and at the film's own fixed lattice. r²SCAN found the structures, with the middle of a smooth cutoff at 330 eV in the searches and then at 540 eV. HSE06, DD-PBE0 and HISS are single points at those structures, at 510 eV. DD-PBE0 has 1/ε∞ = 0.259 of exact exchange, by the film's calculated ε∞, and HISS is a double range-separated hybrid. An even number of electrons was relaxed without spin, and then tested for a lower magnetic state in r²SCAN, but in the hybrids only at saddles with a narrow gap. \"HSE06, relaxed\" is no single point, but has each structure converged again in HSE06. At each charge DFT relaxed starting structures about the site, and for a full shell that stayed there a learned potential proposed more. The lowest form at the site was taken, which needn't be the lowest in the cell. Where hops were searched, it then settled, step by step, into any lower minimum that it reaches with its electrons kept, either over less than 0.2 eV or, if that minimum is no hop away, by a way no higher than its lowest hop. Values are for the settled form unless they say otherwise. A vacancy lies at that O site of the perfect film which is left over when all O are matched to those by the least movement, so it can move while trapped electrons stay on some of the same metals. An ionised one often settles at another site, and its main level then includes that move. Annealing, which wasn't done, would let an ionised one find lower sites and the glass close up further about it, and so raise its levels. Where no other start held two electrons, some moved metals or an O by 1 to 3 Å to make room for them, and how fast such a form arises is unknown. A formation energy has the Fermi level at the conduction edge, counts O from ½O₂ and H from ½H₂ at rest, and has Kumagai and Oba's correction for a charge's images. A level (q/q′) is the Fermi level at which those charges tie. Levels are counted from the same method's conduction edge in the perfect cell, with its atoms at rest, so a negative one is in the gap and a positive one in the band. That edge is at Γ, from a 2×2×2 mesh. Electrons that spread over more than a quarter of the atoms are the band's, and give no value. Atoms' shares and charges, lengths and harmonic wavenumbers are r²SCAN's. A free energy adds the ideal gas and three modes for each atom that comes or goes, and no other change in the film's vibrations or edges. To see whether the glass itself had relaxed, each full shell's form was undone, with any missing O put back in the best of up to 25 holes. A form one hop away wasn't, and may include such a gain. It's the end of one of the lowest few hops, and others may end lower. A metal counts as bonded to O and to H within 2.6 and 2.35 Å for Sn. A bond to O is broken or made if it passes that by 0.15 Å on both sides. Coordinates are in Å from the O, the vacant site, the H or the middle of two H.", "film's_making": "The film is modelled by 6 cubic and periodic cells of 156 atoms, with no surface and no hydrogen of their own. They're fully oxidised (Sn at +4), so no cation dopes them, and they have no carriers. A learned potential cooled each from a melt, at 30 K/ps from 1,900 to 700 K, at no pressure. r²SCAN relaxed the cells to zero pressure, though a cube keeps a shear stress, mostly of 1 to 2 GPa, and aged them: it put a vacancy (neutral, and +2) or a proton at each O, or a hydride beside each metal atom, relaxed, undid that and relaxed again, and kept forms that were over 0.04 eV lower with no O–O or metal–metal bond. A wider search can still find lower ones. A sputtered or ALD film isn't made so, and its structure may differ.", "known_errors": "A random sample of defects was repeated, across some tens of amorphous oxides of In or Sn with various other cations. At the same structures, 34 r²SCAN levels differed in VASP by 0.03 eV, and 70 formation energies by 0.05 (root mean squares; 2 and 4% of the gap). From each method's conduction edge, 136 levels lay on average 0.53 eV higher in r²SCAN than in the RPA with G₀W₀'s edge, and 0.38 higher in HSE06 (20 and 14% of G₀W₀'s gap). DD-PBE0's and HISS's differed from the RPA's by 2 and 4% of it (root mean squares), though their gaps are 19 and 23% wider. None of those was a one-electron level, or that of a hydroxyl's own search. The following tests are of the same methods in amorphous In–Ga–Zn oxides, and not in this film. At 34 sites r²SCAN's search was repeated with twice the effort and another seed. Of their 60 forms, 49 kept their energy within 0.05 eV. Seven came out lower, by up to 0.4 eV (about 30% of r²SCAN's gap), and four higher, by up to 0.75. Forms in five compositions were relaxed again in cells eight times as large, in r²SCAN at the lower cutoff and with no new search. Some bare vacancies then gave their electrons to the band, and fell by 0.4 to 1.5 eV (30% of r²SCAN's gap or more), so the small cell can hold forms that a film wouldn't. They were all three neutral ones whose filled level lay within 0.3 eV of the conduction edge, three of 13 from there to 0.7, and seven of nine at +1 within 0.6, but none of 13 deeper forms. With electrons kept at the defect, 39 levels moved by 0.05 eV (root mean square; 4% of that gap), and 81 formation energies by 0.06, but 20 others, in which more than five atoms move over 0.5 Å, by 0.18 (15%). Where the ionised vacancy barely stays at its site, how far it settles depends on the search. ", "lab_check": "Nothing that this method gives for defects in this film has been checked against measurements. Against six measured amorphous oxides with Sn or Mg, HSE06's gaps were on average 31% too narrow, and HISS's and DD-PBE0's 12 and 15% off (root mean squares). What follows is of the same method in oxides of In, Ga and Zn alone. We found no measured thermodynamic level or formation energy of this defect in an amorphous film, so those and their trends with composition are unchecked. In crystalline ZnO, each method makes the vacancy deep, with no stable +1 charge, as is observed. Its filled level's depth there was 32% (1.0 eV) less than its absorption peak's energy in HSE06, which misses our bar of 0.8 eV, and 9 to 11% less in DD-PBE0 and HISS. With no bar set, 53 neutral vacancies' filled levels in amorphous InGaZnO₄ were compared with the mean optical depths of states in two sorts of transistor, which were put down to vacancies only by comparison with DFT. On average HSE06's were 17 and 31% too shallow, DD-PBE0's 36 and 13% too deep, and HISS's within 15%. HSE06's gap of amorphous InGaZnO₄ is 21% under measured ones, and DD-PBE0's and HISS's are 8 to 9% over.", "cell": {"atoms": "Sn52 O104", "side_Å": 12.75, "film's_density_g/cm³": 6.41}, "site": "cell 6, site 149 (Sn3), an O that was chosen at random, apart from its cell's others", "that_O_in_the_perfect_film": {"its_metals_(and_how_many_O_each_has)": "Sn at 2.02 Å (6 O), Sn at 2.03 Å (6 O), Sn at 2.09 Å (6 O)", "Bader_charge_e": -1.29, "electron's_potential_energy_over_the_mean_at_O_eV": -0.19, "atoms_within_3.5_Å_xyz": "O 0.00 0.00 0.00; Sn -0.87 -1.39 1.17; Sn -1.00 1.43 -1.03; Sn 1.91 0.81 0.25; O 1.02 2.11 -1.12; O -0.30 0.03 2.64; O 2.51 -0.86 -0.55; O -0.33 0.55 -2.77; O -1.98 -2.00 -0.40; O -2.51 -0.14 1.41; O -1.30 2.47 0.71; O 2.34 -0.33 1.97; O 0.80 -2.54 1.82; O -3.04 0.72 -1.05; O 1.73 2.52 1.33"}, "cell's_gap_eV": {"r²SCAN": 1.06, "HSE06": 2.06, "DD-PBE0": 2.85, "HISS": 2.99, "HSE06, relaxed": 2.14}, "calculated_static_permittivity_in_the_correction": 13.4, "charges": [{"charge": "+2", "starting_structures": "23, of which 23 went to another place or bonding", "film's_change": {"furthest_move": "O by 1.58 Å", "move_over_0.5_Å": "11 O and 1 Sn", "bonds_broken": "7 Sn–O", "bonds_made": "4 Sn–O"}, "atoms_within_3.5_Å_xyz": "O 1.31 -0.81 0.13; O -1.81 -0.01 0.53; Sn -0.53 -1.54 1.01; Sn -1.33 1.45 -0.93; O 0.65 2.07 -0.98; Sn 2.23 0.87 -0.46; O -0.25 0.05 2.52; O -0.51 0.50 -2.56; O -1.15 -2.49 -0.56; O -1.33 2.58 0.74; O 1.99 2.20 1.12; Sn -1.89 1.35 2.39; O 0.90 -2.53 2.12; O 2.38 0.27 -2.47", "formation_energy_eV": {"r²SCAN": 1.96, "HSE06": 2.12, "DD-PBE0": 2.82, "HISS": 3.18, "HSE06, relaxed": 2.2}, "of_which_the_images'_correction_in_r²SCAN_eV": 0.3, "a_lower_form_one_hop_away": {"hop": "the vacancy moves", "barrier_in_r²SCAN_eV": 0.74, "formation_energy_eV": {"r²SCAN": 1.65, "HSE06": 1.73, "DD-PBE0": 2.43, "HISS": 2.69, "HSE06, relaxed": 1.85}}}, {"charge": "+1", "starting_structures": "4, of which 4 gave electrons to the conduction band", "no_form": "r²SCAN found none here, and the hybrids weren't tried."}, {"charge": "0", "starting_structures": "32, of which 6 gave electrons to the conduction band", "trapped_electrons": {"of_the_highest_filled_level": "Sn with 5 O has 18% (and gains 0.60 e), Sn with 5 O has 11% (and gains 0.42 e)", "closest_of_those_metals": "Sn–Sn at 3.27 Å, against 3.58 in the perfect film"}, "film's_change": {"furthest_move": "O by 0.66 Å", "move_over_0.5_Å": "2 O", "bonds_made": "1 Sn–O"}, "atoms_within_3.5_Å_xyz": "Sn -1.01 1.25 -0.94; Sn -0.92 -1.31 1.08; O 1.88 -0.95 -0.53; Sn 2.13 0.80 0.31; O -0.16 0.26 2.34; O 1.03 2.00 -0.96; O -0.26 0.46 -2.75; O -2.00 -1.98 -0.49; O -1.33 2.47 0.72; O -2.56 -0.12 1.41; O 2.42 -0.43 1.94; O 0.65 -2.44 1.97; O -3.15 0.72 -1.03; O 1.82 2.53 1.38", "trapped_electrons'_Kohn–Sham_level_eV": {"r²SCAN": -0.11, "HSE06": -0.45, "DD-PBE0": -1.12, "HISS": -0.75, "HSE06, relaxed": -0.79}, "formation_energy_eV": {"r²SCAN": 3.52, "HSE06": 3.46, "DD-PBE0": 3.54, "HISS": 4.21, "HSE06, relaxed": 3.42}}], "level_(+2/0)_from_the_conduction_edge_eV": {"r²SCAN": 0.78, "HSE06": 0.67, "DD-PBE0": 0.36, "HISS": 0.51, "HSE06, relaxed": 0.61}, "that_level_with_the_lower_forms_one_hop_away_eV": {"r²SCAN": 0.94, "HSE06": 0.87, "DD-PBE0": 0.55, "HISS": 0.76, "HSE06, relaxed": 0.79}, "stable_charge_at_the_conduction_edge,_before_any_hop": {"r²SCAN": "+2", "HSE06": "+2", "DD-PBE0": "+2", "HISS": "+2", "HSE06, relaxed": "+2"}, "those_methods_agree_on_it": true, "notes": ["At charge +2, the film doesn't go back once the defect is undone, but in r²SCAN stays 0.40 eV over where it began.", "At charge 0, in r²SCAN, the highest filled level lies over the conduction edge or within 0.3 eV of it, so in a larger cell the band may take its electrons.", "At charge 0, r²SCAN's search found a way under 0.2 eV high on which it gives electrons to the conduction band."], "note_on_the_runs": "A run of rough relaxations has up to four, with the time of all and the steps of the longest.", "run_times": ["rough r²SCAN relaxations of a search, in our DFT code, 36 runs (155 to 156 atoms): 63 to 2,312 s each on 4 vCPUs (AMD EPYC, AMD EPYC 9755, Intel Xeon).", "relaxations with a learned potential, and not DFT (155 atoms): 6 s on one shared H100.", "r²SCAN relaxation and single point, in our DFT code, 4 runs (155 to 156 atoms): 187 to 430 s each on 8 vCPUs (AMD EPYC, AMD EPYC 9755, Intel Xeon).", "single points in HSE06, DD-PBE0, HISS, with the search for lower states, in our DFT code, 3 runs (155 to 156 atoms): 34 to 46 s each on one H100.", "HSE06 relaxation and single point, in our DFT code, 3 runs (155 to 156 atoms): 21 to 22 s each on one H100.", "the molecule O₂ in each method, in our DFT code (2 atoms): 82 s on one H200.", "r²SCAN force constants by finite differences, in our DFT code (156 atoms): 206 s on 8 vCPUs (AMD EPYC 9755).", "single points in r²SCAN, HSE06, DD-PBE0, HISS, with the search for lower states, in our DFT code (156 atoms): 114 s on one H100.", "single points in HSE06, with the search for lower states, in our DFT code (156 atoms): 35 s on one H100."]}